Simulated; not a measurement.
{"formula": "Sn4As3", "space_group": "R-3m", "property": "a calculation that gave no result", "of": "the optical frequencies, with the atoms that move in each", "method": {"name": "lattice dynamics at Γ, starting from the crystal as relaxed in SCAN", "program": "VASP 6.6.1", "in_general": "The harmonic frequencies at the zone centre of the primitive cell are calculated in the ground state's own method and magnetic order, for a metal or an insulator. They leave out the longitudinal shift, anharmonicity and the rest of the zone, so they can't show that a crystal is stable. Against 15 or more crystals' measurements, r²SCAN's and HSE06's highest frequency was typically 2 or 3% off, more if soft. Our DFT code gives the force constants, or VASP the forces on displaced atoms, from which our own scripts take them. The scripts impose the crystal's symmetry and the acoustic sum rule, and find the modes."}, "notes": ["Its times may leave out other runs that it had begun."], "structure": {"cell": {"a": 4.102, "c": 36.229}, "sites": [["Sn", "6c", 0, 0, 0.1357], ["Sn", "6c", 0, 0, 0.289], ["As", "3a", 0, 0, 0], ["As", "6c", 0, 0, 0.43]], "relaxed_in": "SCAN", "starting_structure": "a calculated one from the Materials Project"}, "notes_on_the_results": {"notes": ["The electrons did not reach self-consistency in VASP."]}, "run_times": {"this_calculation": ["VASP, SCAN forces in one displaced cell for Γ phonons, with its SCF unconverged (7 atoms, 675 k-points): 72 min on 16 vCPUs (Intel Xeon)."]}}